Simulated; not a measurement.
{"formula": "BaCoNpO5", "space_group": "C2/c", "property": "magnetic ordering temperature, exchange couplings and magnons", "method": {"name": "r²SCAN+U (U = 2.3 eV on Co and 1 eV on Np) fit to collinear orders' energies, with a classical Monte Carlo", "program": "The DFT code and UppASD 6.0.2", "known_error": "On oxides and fluorides with a U it was mostly too low, and came within a quarter of the measured ordering temperature for 7 of 9 in our first test but only 1 of 11 in a second, where it gave 0.1 to 2 times the measured one, and it was far too high for a ferromagnetic iodide."}, "notes": ["The couplings are from the energies of collinear orders, with the relaxed crystal held. 24 runs were made, in cells of up to 32 atoms. The k-meshes have 20 to 45 points.", "The Curie–Weiss temperature is much rougher than an ordering temperature, and can have the wrong sign where couplings compete.", "With a U the couplings and magnons may still be too strong. Classical spins order too low, which can hide that in the temperature.", "The remaining notes are on the crystal's structure and ground state.", "The ground state's moments on neptunium are the spins alone, without the orbital moments that spin–orbit coupling brings. The real moments on neptunium, and their order, may be quite different, or they may vanish.", "In our tests on oxides, the gap in r²SCAN with a U missed measured ones by 0.5 eV on average, and was about as often too wide as too narrow.", "With spin–orbit coupling a gap in r²SCAN+U is usually too narrow, so it needn't be nearer the real one than the gap without.", "r²SCAN+U can choose the wrong magnetic order, or give one to a crystal that really has none."], "caution": "The crystal's structure or ground state is in some doubt; see the notes after the results.", "structure": {"cell": {"a": 7.207, "b": 9.809, "c": 7.983, "beta": 113.42}, "sites": [["Ba", "4e", 0, 0.333, 0.25], ["Co", "4e", 0, 0.6889, 0.25], ["Np", "4a", 0, 0, 0], ["O", "4e", 0, 0.067, 0.25], ["O", "8f", 0.0901, 0.1948, 0.5958], ["O", "8f", 0.2056, 0.4402, 0.9094]], "relaxed_in": "r²SCAN+U (U = 2.3 eV on Co and 1 eV on Np)", "starting_structure": "a calculated one from the Alexandria database"}, "values": {"curie_temperature_K": null}, "ground_state": {"method": "r²SCAN+U", "program": "dft", "energy_above_hull_meV_per_atom": 67, "magnetic_order": "ferromagnetic"}, "notes_on_the_results": {"notes": ["Because of the f moments of Np, none of the figures below is given as a value.", "They are fitted to E = −Σ J e·e over pairs of unit vectors, so a positive J favours parallel spins. There are 16 couplings, out to 7.2 Å, which take in those of longer bonds. Of the couplings, 10 are too small to tell from none, and taken as none. The fit has no separate term for one bond within that reach, at 7.21 Å, so its coupling is either missing or taken in by others. The fit misses the energies by 0.38 meV per spin, where those energies span 32 meV per spin. With only 7 of the couplings it misses by 0.45, so the others may be standing in for something else, and the results are rough. The spins are Co 3.0 and Np 1.0 μB, by the orders' net moments. Spin–orbit coupling is left out, and the functional describes the f moments of Np badly, so what follows may be far from the truth.", "The chief couplings in meV, each with the first atom's number of such neighbours: Co–Np +4.4 (2 at 3.65 Å), +11.3 (2 at 3.83 Å); Np–Np −1.9 (2 at 3.99 Å); Co–Co −1.5 (2 at 4.35 Å), +1.8 (2 at 5.45 Å), −1.0 (2 at 7.21 Å).", "All of one atom's couplings add up to: Co +30.2, Np +27.6 meV.", "In the model this order is stable against every small turn, so no spiral, canting or other order lies lower.", "In a classical Monte Carlo (UppASD) it orders at 54 K, against 112 K in mean field. The Curie–Weiss temperature is +67 K for these classical spins.", "Magnons, by UppASD's linear spin-wave theory without anisotropy: their band is 84 meV wide, and the stiffness D of ħω = Dq² is 33 meV Å², the geometric mean of three principal values that run from 4.7 to 100. That is an exchange stiffness A of 0.41 pJ/m.", "With the same couplings, quantum spins that all had one S would have mean-field and Curie–Weiss temperatures (S + 1)/S times as large as these classical ones. But the model's moments differ in size, and if the real spins do too, no such factor holds.", "The remaining notes are on the crystal's structure and ground state.", "The gap depends on the magnetic order: on the k-points of the final runs in r²SCAN+U, an order with opposed spins at +1.7 meV per Co or Np atom has a gap about 0.4 eV wider than the given order's."]}, "run_times": {"this_property": ["r²SCAN+U single point, 3 runs (16 atoms, 45 k-points, spin-polarised): 56 s to 2.0 min each on 4 vCPUs (Intel Xeon), summing to 4.4 min.", "r²SCAN+U single point, 21 runs (spin-polarised): from 37 s (32 atoms, 20 k-points) to 3.2 min (32 atoms, 24 k-points) on 16 vCPUs (Intel Xeon), summing to 28 min.", "UppASD, classical Heisenberg Monte Carlo temperature scan with the model's ground state and spin waves (4 spins and 16 couplings per cell, supercells of some thousands of spins): 33 s on 16 vCPUs (AMD EPYC).", "Together these used 8.0 vCPU-hours."]}}